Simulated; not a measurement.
{"formula": "SrIr2Zn9", "space_group": "I4_1/amd", "property": "Mössbauer parameters", "of": {"nucleus": "193Ir"}, "method": {"name": "r²SCAN", "program": "dft", "known_error": "These runs use's own PAW data, which differ from the ground state's."}, "notes": ["Spin–orbit coupling is left out, which can move the gradients at and beside Ir. In our tests it moved some heavy elements' by next to nothing, and Bi's in Bi₂Se₃ by over half."], "structure": {"origin_choice": 2, "cell": {"a": 10.55, "c": 6.94}, "sites": [["Sr", "4a", 0, 0.75, 0.125], ["Ir", "8d", 0, 0, 0.5], ["Zn", "4b", 0, 0.25, 0.375], ["Zn", "32i", 0.123, 0.0416, 0.1869]], "relaxed_in": "r²SCAN", "starting_structure": "a calculated one from the Alexandria database"}, "values": {"sites": {"Ir": {"isomer_shift_mm_per_s": 0.1, "quadrupole_splitting_mm_per_s": 2.46, "Vzz_1e21_V_per_m2": 15.0, "asymmetry": 0.65, "Vzz_axis": "towards a neighbouring Zn"}}}, "ground_state": {"method": "r²SCAN", "program": "dft", "energy_above_hull_meV_per_atom": 0, "magnetic_order": "none"}, "notes_on_the_results": {"notes": ["The parameters are for atoms at rest. Velocities are for the γ ray of 73 keV. The splitting has the sign of eQVzz, for the ground level's tabulated quadrupole moment Q of +751 mb (Stone, IAEA, INDC(NDS)-0833, 2021).", "By Löwdin's projections in the DFT code, Ir's d orbitals hold 8.64 electrons, and dxy + dx²−y² − (dxz + dyz)/2 − dz² is +0.02, with z along the axis of Vzz. These counts move charge from anions to cations, so they compare only between sites with like neighbours, and to about 0.03 electron. A positive imbalance makes Vzz more positive, but uneven p orbitals, which aren't counted, often outweigh it.", "The isomer shift is against Ir metal, from the density at the nucleus by a straight line that is fitted to the measured shifts of 7 sites. So few sites make the known error itself unsure, and five of them are complex ions, which we calculated in salts of our own choice."]}, "run_times": {"this_property": ["r²SCAN single point with electric field gradients (24 atoms, 500 k-points): 2.0 min on 4 vCPUs (Intel Xeon).", "r²SCAN single point with electric field gradients on a coarser k-mesh as a check (24 atoms, 256 k-points): 92 s on 4 vCPUs (Intel Xeon).", "r²SCAN single point (24 atoms, 256 k-points): 17 s on 16 vCPUs (AMD EPYC).", "Together these used 19 vCPU-minutes."]}}